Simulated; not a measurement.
{"formula": "Rh3Zn", "space_group": "C2/m", "property": "plasma frequency and Fermi velocity", "method": {"name": "r²SCAN", "program": "The DFT code and BoltzTraP2 26.3.1", "known_error": "In our tests on 28 metals, its plasma frequencies missed the measured ones by 13% in the median and were mostly too high, most of all in the magnets Fe and FeSn, at 1.7 and 2.6 times the measured."}, "notes": ["BoltzTraP2 interpolated the bands from 914 irreducible k-points. The sums over the Fermi surface are at 300 K, without spin–orbit coupling. The plasma frequency is Drude's, unscreened. All electrons are taken to have one mean free path λ, which isn't calculated. Correlations that make electrons heavier are left out."], "values": {"plasma_frequency_eV": 5.66, "rms_fermi_velocity_1e5_m_per_s": 4.04, "resistivity_times_mean_free_path_1e-16_ohm_m2": 7.1, "lowest_plasma_frequency_eV": 3.66, "highest_plasma_frequency_eV": 7.1, "resistivity_times_mean_free_path_along_best_axis_1e-16_ohm_m2": 4.54, "resistivity_times_mean_free_path_along_worst_axis_1e-16_ohm_m2": 13.5}, "structure": {"cell": {"a": 8.862, "b": 2.713, "c": 4.612, "beta": 100.42}, "sites": [["Rh", "2a", 0, 0, 0], ["Rh", "4i", 0.2519, 0, 0.7528], ["Zn", "2d", 0, 0.5, 0.5]], "relaxed_in": "r²SCAN", "starting_structure": "a calculated one from the Alexandria database"}, "ground_state": {"method": "r²SCAN", "program": "dft", "energy_above_hull_meV_per_atom": 41, "magnetic_order": "none"}, "notes_on_the_results": {"notes": ["The plasma frequency is 7.10 eV along b, 5.68 along c and 3.66 normal to the bc plane, with a root mean square of 5.66. On their own k-mesh, these sums have 1.02 states per eV and atom at the Fermi level.", "The resistivity times λ is 4.54 × 10⁻¹⁶ Ω m² along b, 7.82 along c and 13.5 normal to the bc plane, with a harmonic mean of 7.10.", "The remaining notes are on the crystal's structure and ground state.", "Another structure of this formula, one from the Materials Project in space group I4/mmm, lies 26 meV per atom below the crystal."]}, "run_times": {"this_property": ["r²SCAN single point with band energies, 2 runs (4 atoms, 900 k-points): 17 s (bands at 396 k-points) and 23 s (bands at 320 k-points) on 4 vCPUs (Intel Xeon).", "r²SCAN single point with band energies (4 atoms, 900 k-points, bands at 914 k-points): 12 s on 16 vCPUs (Intel Xeon).", "BoltzTraP2, band interpolation and Boltzmann transport, 2 runs (4 atoms, 7 bands): 8 s (396 irreducible k-points) and 10 s (914 irreducible k-points) on 4 vCPUs (AMD EPYC).", "Together these used 7.1 vCPU-minutes."]}}